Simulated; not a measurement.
{"formula": "La3Ga5SnO14", "space_group": "P321", "property": "point defect", "of": {"defect": "Si on Ga's site", "site": ["Ga", "2d", "1/3", "2/3", 0.4697]}, "method": {"name": "HSE06 supercell at one k-point, with the atoms held where r²SCAN left them after a search in PBEsol, and corrected for its size", "program": "VASP 6.6.1, with our DFT code for the band gap and the permittivities, and pydefect 0.10.1 for the correction"}, "notes": ["Charges from +1 to −1 were calculated, in a supercell of 69 atoms whose images lie 9.8 Å apart. There, at one mean-value k-point, away from Γ, VASP relaxed 13 defect structures with PBEsol, and then, with r²SCAN, the best at each charge that the defect held. A relaxation stops, often at its first step in the second functional, once it is predicted to gain under 4 meV more in the first or 8 meV in the second, and that gain is counted. One that runs out of steps may have up to 50 meV left. The size correction (after Kumagai and Oba) uses a static permittivity taken as 19 to 112 by axis. In our DFT code's perturbation theory with r²SCAN a polar vibration is imaginary, at 20i cm⁻¹, so the crystal has no static permittivity of its own, and that vibration is taken as real and very soft. Of two sites it is on the one that is lowest at a charge of +1, by 0.55 eV in PBEsol. Its other charges were started only there, and on another site its levels may differ.", "Only the nearest neighbours are listed, so longer bonds may be left out.", "The remaining notes are on the crystal's structure and ground state.", "The gap in r²SCAN is typically 20 to 30% too narrow, by our tests."], "caution": "Some of these results are doubtful; see the notes after them.", "structure": {"cell": {"a": 8.281, "c": 5.167}, "sites": [["La", "3e", 0.4279, 0, 0], ["Ga", "2d", "1/3", "2/3", 0.4697], ["Ga", "3f", 0.7558, 0, 0.5], ["Sn", "1a", 0, 0, 0], ["O", "2d", "1/3", "2/3", 0.8191], ["O", "6g", 0.0828, 0.2266, 0.7585], ["O", "6g", 0.147, 0.6886, 0.3049]], "relaxed_in": "r²SCAN", "starting_structure": "a measured one from the Crystallography Open Database"}, "values": {"host_band_gap_eV": 5.18, "stable_charges": [1, 0], "transition_levels": [{"charges": "+1/0", "above_valence_band_eV": 5.18, "below_conduction_band_eV": 0.0, "kind": "shallow donor"}]}, "ground_state": {"method": "r²SCAN", "program": "our DFT code", "energy_above_hull_meV_per_atom": 0, "magnetic_order": "none"}, "notes_on_the_results": {"notes": ["By its imaginary polar vibration the perfect crystal would distort at 0 K, and these numbers are for the undistorted form.", "VASP then ran HSE06 on two of the defect's structures and on the perfect cell, with the atoms held. Those are the states that were stable in r²SCAN or might become so, and the hybrid hasn't tested any other charge. The valence-band top is the perfect cell's highest level, moved by r²SCAN's step from its k-point to the true top, and the gap of 5.2 eV is HSE06's by our DFT code. These values leave out spin–orbit coupling, which hardly changes the ground state's gap.", "As the Fermi level rises through the gap, the defect's charge goes from +1 to 0. (+1/0) is shallow: no deeper state of its electron was found, and a hydrogen-like model with a calculated band mass of 0.42 free-electron masses binds it by under 0.01 eV. No negative state was found to be stable in the gap.", "Counting from the valence-band top, the study from r²SCAN's energies, in the same gap, has (+1/0) shallow, under 0.01 eV from the conduction-band bottom by a hydrogen-like model.", "At a charge of +1, it has 4 O at 1.61 to 1.64 Å, where Ga had 4 O at 1.81 to 1.85 Å.", "In HSE06 some of the charge is in a band at a charge of 0, so that state is left out.", "At a charge of −1 at least one starting structure didn't settle, or rearranged the whole cell, and is left out.", "These further numbers aren't settled. A state at a charge of 0 isn't counted, since some of the charge is in a band. If it is counted, then by HSE06's own states, at +1 and 0, (+1/0) lies 0.34 eV inside the conduction band. The energy of so spread an electron depends on the cell. At its one k-point, the perfect crystal's lowest empty level lies 0.51 eV above the conduction-band bottom, and the electron gains up to 0.14 eV by exchange with itself.", "A shallow level's depth isn't the hybrid's own, since the model takes its mass and permittivity from the study in r²SCAN. HSE06 often makes so wide a gap too narrow, by a few tenths of an eV or, in the widest, by over 2 eV, so levels may lie further from one edge or both than is given, and one just inside the true gap may be missed."], "on_the_method": {"known_error": "Twenty donors' levels were 0.13 eV from measured ones on average, but the eight deeper than 0.1 eV were 0.3 off and the worst 1.2."}}, "run_times": {"this_property": ["Our DFT code, r²SCAN single point (23 atoms, 36 k-points): 14 s on 4 vCPUs (AMD EPYC).", "Our DFT code, HSE06 single point with band energies (23 atoms, 36 k-points, bands at 1 k-point): 1.8 min on 16 vCPUs (AMD EPYC).", "Our DFT code, r²SCAN single point with band energies (23 atoms, 72 k-points, bands at 4 k-points): 20 s on 4 vCPUs (AMD EPYC).", "Our DFT code, r²SCAN DFPT Γ-point phonons, permittivity and Born charges with their ground state (23 atoms, 36 k-points, further k-points of its own for the field's response): 80 s on 16 vCPUs (AMD EPYC).", "pydefect, finite-size charge corrections, 15 runs: 2 to 4 s each on 4 vCPUs, summing to 39 s.", "Its runs, timed or not, include those on the perfect crystal, and the semilocal search for the defect's structures."]}}